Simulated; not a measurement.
{"material": "amorphous Sc₀.₈Ga₀.₂O₁.₅ on GaN", "family": "amorphous insulators on GaN and silicon carbide", "design": {"channel": "GaN", "host": "Sc", "guest": "Ga", "share": 0.2, "nitrogen": 0}, "what": "one periodic stack of amorphous Sc₀.₈Ga₀.₂O₁.₅ and GaN(0001), with two interfaces", "formula": "Ga129Sc37H18N120O78", "method": "Quenched from the melt with the learned potential PET-MAD, and partly relaxed in r²SCAN with the channel's inner planes held. The barriers use this stack's line-up, HSE06 edges for the channel, and dielectric-dependent PBE0 edges for the vibrating glass. The channel is two mirrored halves, whose backs are capped with hydrogen and face each other across a gap.", "check_against_measurements": {"summary": "Barriers for holes were compared with 18 photoemission values from three groups, mostly of simple oxides on GaN. A change of insulator within one group's values was 0.63 eV off, against 1.03 eV for predicting no change, but among the metal oxides alone it was hardly better than predicting no change. Barriers for electrons failed the same check (1.6 eV off, no better than no change), and oxynitrides, the interface's own dipole and the other properties are unchecked.", "properties": {"barrier for holes": {"bar": "missed, with an error in a change of 0.63 eV, where 0.5 was allowed and predicting no change gives 1.03", "least_change_taken_as_resolved": "0.65 eV"}}, "failed": {"barrier for electrons": "an error in a change of 1.63 eV, against a bar of 0.50 and 1.60 for predicting no change"}}, "known_limit": "Against 12 measured cases on GaN and SiC, ten of this method's conduction edges were within about 0.8 eV, as often high as low. MgO's was about 3 eV too low, and that of an oxide of Al and Ti 1.5 eV too high. So a change in the barrier for electrons between insulators was no better than predicting none.", "caveats": ["By our own rule, a cell is partly crystallised if its cations' strongest Bragg peak is over half a perfect crystal's. Glassy ones have 0.15 to 0.4 of it, and some lie between.", "The hybrid's gaps of these glasses can miss those of real films by about 2 eV either way. Silica's is 9.9 eV against a measured 8.9 (Afanas'ev and Stesmans, 2000), and MgO's barriers on GaN are 2.3 eV for holes and 0.1 for electrons, against a measured 1.2 and 2.8 (Supardan and colleagues, 2019)."], "quench_ps": 13.8, "partly_crystallised": false, "strongest_bragg_peak_of_the_cations": 0.383, "barriers_ev": {"electrons": 1.434, "holes": 1.187}, "r2scan_gap_at_one_k_point_ev": 2.37, "largest_force_left_ev_angstrom": 0.3, "structure_from_learned_potential": {"lattice_angstrom": [[9.567, 5.524, 0.0], [-9.567, 5.524, 0.0], [0.0, 0.0, 46.434]], "sites_fractional": [["Ga", 0.0012, 0.5077, 0.6042], ["Ga", 0.1657, 0.8419, 0.6051], ["Ga", 0.0001, 0.0062, 0.6029], ["Ga", 0.1689, 0.3402, 0.6033], ["Ga", 0.3329, 0.6731, 0.6033], ["Ga", 0.3341, 0.1723, 0.6043], ["Ga", 0.5007, 0.5081, 0.6039], ["Ga", 0.6672, 0.8385, 0.6054], ["Ga", 0.4996, 0.0061, 0.6051], ["Ga", 0.6669, 0.3404, 0.6025], ["Ga", 0.8359, 0.6754, 0.6044], ["Ga", 0.8347, 0.1726, 0.605], ["N", 0.1666, 0.6748, 0.5908], ["N", 0.3329, 0.0044, 0.5907], ["N", 0.1681, 0.1727, 0.5901], ["N", 0.3339, 0.5068, 0.5902], ["N", 0.5009, 0.8392, 0.5907], ["N", 0.4997, 0.3402, 0.59], ["N", 0.6676, 0.6728, 0.5904], ["N", 0.832, 0.0054, 0.5908], ["N", 0.6677, 0.1712, 0.5911], ["N", 0.8353, 0.5081, 0.5902], ["N", 0.0021, 0.8408, 0.59], ["N", 0.0006, 0.3397, 0.5905], ["Ga", 0.1666, 0.6679, 0.5485], ["Ga", 0.3332, 0.0002, 0.5486], ["Ga", 0.1672, 0.1674, 0.5482], ["Ga", 0.3336, 0.5008, 0.5481], ["Ga", 0.5006, 0.8343, 0.5487], ["Ga", 0.4997, 0.3341, 0.5482], ["Ga", 0.667, 0.6676, 0.5485], ["Ga", 0.8326, 0.0004, 0.5486], ["Ga", 0.6668, 0.1666, 0.5486], ["Ga", 0.8339, 0.5015, 0.5483], ["Ga", 0.0005, 0.834, 0.5482], ["Ga", 0.9998, 0.334, 0.5484], ["N", 0.0, 0.5, 0.5345], ["N", 0.1667, 0.8333, 0.5345], ["N", 0.0, 0.0, 0.5345], ["N", 0.1667, 0.3333, 0.5345], ["N", 0.3333, 0.6667, 0.5345], ["N", 0.3333, 0.1667, 0.5345], ["N", 0.5, 0.5, 0.5345], ["N", 0.6667, 0.8333, 0.5345], ["N", 0.5, 0.0, 0.5345], ["N", 0.6667, 0.3333, 0.5345], ["N", 0.8333, 0.6667, 0.5345], ["N", 0.8333, 0.1667, 0.5345], ["Ga", 0.0, 0.5, 0.4924], ["Ga", 0.1667, 0.8333, 0.4924], ["Ga", 0.0, 0.0, 0.4924], ["Ga", 0.1667, 0.3333, 0.4924], ["Ga", 0.3333, 0.6667, 0.4924], ["Ga", 0.3333, 0.1667, 0.4924], ["Ga", 0.5, 0.5, 0.4924], ["Ga", 0.6667, 0.8333, 0.4924], ["Ga", 0.5, 0.0, 0.4924], ["Ga", 0.6667, 0.3333, 0.4924], ["Ga", 0.8333, 0.6667, 0.4924], ["Ga", 0.8333, 0.1667, 0.4924], ["N", 0.1667, 0.6667, 0.4786], ["N", 0.3333, 1.0, 0.4786], ["N", 0.1667, 0.1667, 0.4786], ["N", 0.3333, 0.5, 0.4786], ["N", 0.5, 0.8333, 0.4786], ["N", 0.5, 0.3333, 0.4786], ["N", 0.6667, 0.6667, 0.4786], ["N", 0.8333, 1.0, 0.4786], ["N", 0.6667, 0.1667, 0.4786], ["N", 0.8333, 0.5, 0.4786], ["N", 0.0, 0.8333, 0.4786], ["N", 1.0, 0.3333, 0.4786], ["Ga", 0.1667, 0.6667, 0.4364], ["Ga", 0.3333, 1.0, 0.4364], ["Ga", 0.1667, 0.1667, 0.4364], ["Ga", 0.3333, 0.5, 0.4364], ["Ga", 0.5, 0.8333, 0.4364], ["Ga", 0.5, 0.3333, 0.4364], ["Ga", 0.6667, 0.6667, 0.4364], ["Ga", 0.8333, 1.0, 0.4364], ["Ga", 0.6667, 0.1667, 0.4364], ["Ga", 0.8333, 0.5, 0.4364], ["Ga", 0.0, 0.8333, 0.4364], ["Ga", 1.0, 0.3333, 0.4364], ["N", 0.0, 0.5, 0.4227], ["N", 0.1667, 0.8333, 0.4227], ["N", 0.0, 0.0, 0.4227], ["N", 0.1667, 0.3333, 0.4227], ["N", 0.3333, 0.6667, 0.4227], ["N", 0.3333, 0.1667, 0.4227], ["N", 0.5, 0.5, 0.4227], ["N", 0.6667, 0.8333, 0.4227], ["N", 0.5, 0.0, 0.4227], ["N", 0.6667, 0.3333, 0.4227], ["N", 0.8333, 0.6667, 0.4227], ["N", 0.8333, 0.1667, 0.4227], ["Ga", 0.0, 0.5, 0.3805], ["Ga", 0.1667, 0.8333, 0.3805], ["Ga", 0.0, 0.0, 0.3805], ["Ga", 0.1667, 0.3333, 0.3805], ["Ga", 0.3333, 0.6667, 0.3805], ["Ga", 0.3333, 0.1667, 0.3805], ["Ga", 0.5, 0.5, 0.3805], ["Ga", 0.6667, 0.8333, 0.3805], ["Ga", 0.5, 0.0, 0.3805], ["Ga", 0.6667, 0.3333, 0.3805], ["Ga", 0.8333, 0.6667, 0.3805], ["Ga", 0.8333, 0.1667, 0.3805], ["N", 0.1667, 0.6667, 0.3667], ["N", 0.3333, 1.0, 0.3667], ["N", 0.1667, 0.1667, 0.3667], ["N", 0.3333, 0.5, 0.3667], ["N", 0.5, 0.8333, 0.3667], ["N", 0.5, 0.3333, 0.3667], ["N", 0.6667, 0.6667, 0.3667], ["N", 0.8333, 1.0, 0.3667], ["N", 0.6667, 0.1667, 0.3667], ["N", 0.8333, 0.5, 0.3667], ["N", 0.0, 0.8333, 0.3667], ["N", 1.0, 0.3333, 0.3667], ["H", 0.3333, 1.0, 0.3448], ["H", 0.1667, 0.1667, 0.3448], ["H", 0.3333, 0.5, 0.3448], ["H", 0.5, 0.8333, 0.3448], ["H", 0.6667, 0.6667, 0.3448], ["H", 0.6667, 0.1667, 0.3448], ["H", 0.8333, 0.5, 0.3448], ["H", 0.0, 0.8333, 0.3448], ["H", 1.0, 0.3333, 0.3448], ["Ga", 0.0022, 0.4979, 0.9999], ["Ga", 0.1683, 0.8321, 0.9997], ["Ga", 0.0045, 0.998, 0.9998], ["Ga", 0.1696, 0.3331, 0.9994], ["Ga", 0.3358, 0.664, 0.0001], ["Ga", 0.3345, 0.1643, 0.9991], ["Ga", 0.5028, 0.4997, 1.0], ["Ga", 0.6692, 0.8318, 0.0], ["Ga", 0.5021, 0.9985, 0.0001], ["Ga", 0.6679, 0.3305, 0.0013], ["Ga", 0.8368, 0.6655, 0.9996], ["Ga", 0.8359, 0.164, 0.0013], ["N", 0.1687, 0.6652, 0.0132], ["N", 0.3346, 0.9978, 0.0137], ["N", 0.1699, 0.1667, 0.0135], ["N", 0.3356, 0.4985, 0.0137], ["N", 0.5011, 0.8314, 0.0138], ["N", 0.5003, 0.3314, 0.0135], ["N", 0.6707, 0.6664, 0.0138], ["N", 0.837, 0.9976, 0.0137], ["N", 0.6685, 0.1641, 0.0142], ["N", 0.8355, 0.4979, 0.0139], ["N", 0.0024, 0.8316, 0.0136], ["N", 0.0021, 0.3322, 0.014], ["Ga", 0.167, 0.6667, 0.0556], ["Ga", 0.3335, 0.9998, 0.0557], ["Ga", 0.1674, 0.1669, 0.0555], ["Ga", 0.3336, 0.4997, 0.0558], ["Ga", 0.5001, 0.8331, 0.0558], ["Ga", 0.4996, 0.333, 0.0557], ["Ga", 0.6674, 0.6667, 0.0558], ["Ga", 0.834, 0.9994, 0.0559], ["Ga", 0.6667, 0.1661, 0.0562], ["Ga", 0.8339, 0.5001, 0.0559], ["Ga", 0.0003, 0.8331, 0.0557], ["Ga", 0.0006, 0.3335, 0.0559], ["N", 0.0, 0.5, 0.0697], ["N", 0.1667, 0.8333, 0.0697], ["N", 0.0, 0.0, 0.0697], ["N", 0.1667, 0.3333, 0.0697], ["N", 0.3333, 0.6667, 0.0697], ["N", 0.3333, 0.1667, 0.0697], ["N", 0.5, 0.5, 0.0697], ["N", 0.6667, 0.8333, 0.0697], ["N", 0.5, 0.0, 0.0697], ["N", 0.6667, 0.3333, 0.0697], ["N", 0.8333, 0.6667, 0.0697], ["N", 0.8333, 0.1667, 0.0697], ["Ga", 0.0, 0.5, 0.1119], ["Ga", 0.1667, 0.8333, 0.1119], ["Ga", 0.0, 0.0, 0.1119], ["Ga", 0.1667, 0.3333, 0.1119], ["Ga", 0.3333, 0.6667, 0.1119], ["Ga", 0.3333, 0.1667, 0.1119], ["Ga", 0.5, 0.5, 0.1119], ["Ga", 0.6667, 0.8333, 0.1119], ["Ga", 0.5, 0.0, 0.1119], ["Ga", 0.6667, 0.3333, 0.1119], ["Ga", 0.8333, 0.6667, 0.1119], ["Ga", 0.8333, 0.1667, 0.1119], ["N", 0.1667, 0.6667, 0.1257], ["N", 0.3333, 1.0, 0.1257], ["N", 0.1667, 0.1667, 0.1257], ["N", 0.3333, 0.5, 0.1257], ["N", 0.5, 0.8333, 0.1257], ["N", 0.5, 0.3333, 0.1257], ["N", 0.6667, 0.6667, 0.1257], ["N", 0.8333, 1.0, 0.1257], ["N", 0.6667, 0.1667, 0.1257], ["N", 0.8333, 0.5, 0.1257], ["N", 0.0, 0.8333, 0.1257], ["N", 1.0, 0.3333, 0.1257], ["Ga", 0.1667, 0.6667, 0.1678], ["Ga", 0.3333, 1.0, 0.1678], ["Ga", 0.1667, 0.1667, 0.1678], ["Ga", 0.3333, 0.5, 0.1678], ["Ga", 0.5, 0.8333, 0.1678], ["Ga", 0.5, 0.3333, 0.1678], ["Ga", 0.6667, 0.6667, 0.1678], ["Ga", 0.8333, 1.0, 0.1678], ["Ga", 0.6667, 0.1667, 0.1678], ["Ga", 0.8333, 0.5, 0.1678], ["Ga", 0.0, 0.8333, 0.1678], ["Ga", 1.0, 0.3333, 0.1678], ["N", 0.0, 0.5, 0.1816], ["N", 0.1667, 0.8333, 0.1816], ["N", 0.0, 0.0, 0.1816], ["N", 0.1667, 0.3333, 0.1816], ["N", 0.3333, 0.6667, 0.1816], ["N", 0.3333, 0.1667, 0.1816], ["N", 0.5, 0.5, 0.1816], ["N", 0.6667, 0.8333, 0.1816], ["N", 0.5, 0.0, 0.1816], ["N", 0.6667, 0.3333, 0.1816], ["N", 0.8333, 0.6667, 0.1816], ["N", 0.8333, 0.1667, 0.1816], ["Ga", 0.0, 0.5, 0.2237], ["Ga", 0.1667, 0.8333, 0.2237], ["Ga", 0.0, 0.0, 0.2237], ["Ga", 0.1667, 0.3333, 0.2237], ["Ga", 0.3333, 0.6667, 0.2237], ["Ga", 0.3333, 0.1667, 0.2237], ["Ga", 0.5, 0.5, 0.2237], ["Ga", 0.6667, 0.8333, 0.2237], ["Ga", 0.5, 0.0, 0.2237], ["Ga", 0.6667, 0.3333, 0.2237], ["Ga", 0.8333, 0.6667, 0.2237], ["Ga", 0.8333, 0.1667, 0.2237], ["N", 0.1667, 0.6667, 0.2375], ["N", 0.3333, 1.0, 0.2375], ["N", 0.1667, 0.1667, 0.2375], ["N", 0.3333, 0.5, 0.2375], ["N", 0.5, 0.8333, 0.2375], ["N", 0.5, 0.3333, 0.2375], ["N", 0.6667, 0.6667, 0.2375], ["N", 0.8333, 1.0, 0.2375], ["N", 0.6667, 0.1667, 0.2375], ["N", 0.8333, 0.5, 0.2375], ["N", 0.0, 0.8333, 0.2375], ["N", 1.0, 0.3333, 0.2375], ["H", 0.3333, 1.0, 0.2595], ["H", 0.1667, 0.1667, 0.2595], ["H", 0.3333, 0.5, 0.2595], ["H", 0.5, 0.8333, 0.2595], ["H", 0.6667, 0.6667, 0.2595], ["H", 0.6667, 0.1667, 0.2595], ["H", 0.8333, 0.5, 0.2595], ["H", 0.0, 0.8333, 0.2595], ["H", 1.0, 0.3333, 0.2595], ["Sc", 0.5124, 0.3522, 0.6635], ["O", 0.1405, 0.6557, 0.7706], ["O", 0.8327, 0.7996, 0.8568], ["O", 0.8921, 0.506, 0.8076], ["Sc", 0.4843, 0.8314, 0.6655], ["O", 0.2524, 0.8995, 0.7486], ["O", 0.833, 0.8814, 0.8035], ["O", 0.8379, 0.1582, 0.961], ["O", 0.0277, 0.8261, 0.9066], ["O", 0.0584, 0.8075, 0.8218], ["Sc", 0.8407, 0.3268, 0.9378], ["Ga", 0.0049, 0.8777, 0.6641], ["O", 0.6506, 0.5087, 0.6924], ["O", 0.5135, 0.8473, 0.9131], ["Sc", 0.3353, 0.8246, 0.9369], ["O", 0.8454, 0.0111, 0.9098], ["Ga", 0.0118, 0.1818, 0.6592], ["O", 0.4993, 0.5146, 0.6442], ["Sc", 0.3038, 0.5013, 0.67], ["O", 0.5078, 0.9996, 0.96], ["O", 0.1526, 0.8513, 0.6464], ["O", 0.1225, 0.4179, 0.8657], ["O", 0.502, 0.616, 0.8528], ["Ga", 0.2019, 0.2042, 0.7085], ["O", 0.4861, 0.2771, 0.8129], ["Sc", 0.505, 0.4796, 0.8856], ["O", 0.0452, 0.2011, 0.6968], ["O", 0.2236, 0.0257, 0.8578], ["O", 0.8457, 0.3079, 0.8575], ["O", 0.3387, 0.1434, 0.9596], ["Sc", 0.7269, 0.7128, 0.7751], ["O", 0.6271, 0.6184, 0.7405], ["Sc", 0.4931, 0.9612, 0.8799], ["O", 0.354, 0.3899, 0.7013], ["Sc", 0.5008, 0.1665, 0.9353], ["Sc", 0.6207, 0.3433, 0.7214], ["O", 0.1986, 0.1351, 0.7444], ["O", 0.0629, 0.7125, 0.7075], ["O", 0.6643, 0.6512, 0.9112], ["Sc", 0.3417, 0.5816, 0.7874], ["O", 0.0015, 0.0212, 0.6431], ["O", 0.6517, 0.832, 0.6451], ["O", 0.3554, 0.6241, 0.7451], ["Sc", 0.8447, 0.8319, 0.8991], ["O", 0.3588, 0.3333, 0.8591], ["O", 0.1692, 0.3405, 0.6433], ["Sc", 0.9571, 0.2334, 0.8749], ["O", 0.5431, 0.3404, 0.9096], ["O", 0.7901, 0.4703, 0.7524], ["O", 0.3468, 0.3997, 0.7894], ["Sc", 0.8487, 0.6187, 0.7148], ["O", 0.9954, 0.6159, 0.8611], ["Ga", 0.5965, 0.071, 0.8228], ["O", 0.3397, 0.6586, 0.9593], ["O", 0.4991, 0.676, 0.6893], ["Sc", 0.1765, 0.0006, 0.9344], ["O", 0.8481, 0.6507, 0.9601], ["Sc", 0.6717, 0.3542, 0.7886], ["Sc", 0.8337, 0.3573, 0.6631], ["Sc", 0.6811, 0.6872, 0.6688], ["O", 0.2227, 0.07, 0.7998], ["O", 0.8298, 0.4767, 0.9143], ["O", 0.1682, 0.0186, 0.6916], ["O", 0.1602, 0.3354, 0.96], ["Sc", 0.1817, 0.4896, 0.9316], ["O", 0.5341, 0.1397, 0.8564], ["Sc", 0.1475, 0.8098, 0.8702], ["O", 0.9988, 0.5196, 0.6443], ["O", 0.0348, 0.1236, 0.8518], ["O", 0.8475, 0.717, 0.6429], ["O", 0.6736, 0.3522, 0.6422], ["Sc", 0.6638, 0.8027, 0.8324], ["O", 0.8758, 0.7991, 0.6949], ["Sc", 0.0165, 0.1598, 0.9379], ["Sc", 0.0196, 0.9694, 0.8235], ["Sc", 0.0017, 0.654, 0.9335], ["O", 0.1691, 0.828, 0.959], ["O", 0.2324, 0.5822, 0.8223], ["O", 0.3563, 0.1794, 0.6435], ["Sc", 0.5143, 0.669, 0.9366], ["O", 0.6693, 0.1635, 0.9118], ["O", 0.3412, 0.8487, 0.6914], ["Ga", 0.953, 0.5961, 0.772], ["O", 0.5259, 0.5198, 0.9606], ["Ga", 0.3711, 0.1091, 0.8308], ["O", 0.6658, 0.4777, 0.8588], ["O", 0.4855, 0.9941, 0.6447], ["Ga", 0.3319, 0.2281, 0.7742], ["O", 0.5079, 0.2835, 0.7576], ["O", 0.0054, 0.4934, 0.9595], ["O", 0.1975, 0.5631, 0.6948], ["Sc", 0.6775, 0.5002, 0.9388], ["O", 0.4029, 0.972, 0.8118], ["Sc", 0.2215, 0.866, 0.791], ["O", 0.8147, 0.4118, 0.7008], ["O", 0.6252, 0.9522, 0.8465], ["Ga", 0.2022, 0.1759, 0.8713], ["Sc", 0.31, 0.599, 0.8637], ["O", 0.66, 0.8359, 0.9604], ["O", 0.1732, 0.6611, 0.9152], ["Sc", 0.2387, 0.7117, 0.7288], ["Sc", 0.4906, 0.455, 0.8229], ["O", 0.7, 0.198, 0.7971], ["Sc", 0.3504, 0.029, 0.6716], ["O", 0.5467, 0.7014, 0.7971], ["O", 0.3512, 0.989, 0.9118], ["O", 0.3211, 0.6725, 0.6439], ["Sc", 0.6917, 0.3287, 0.8785], ["O", 0.361, 0.5353, 0.9065], ["O", 0.0287, 0.008, 0.9601], ["O", 0.6898, 0.5627, 0.8041], ["O", 0.8595, 0.1951, 0.6455], ["O", 0.4915, 0.2042, 0.6932], ["Sc", 0.148, 0.6766, 0.6694], ["Sc", 0.0209, 0.4814, 0.8372], ["Sc", 0.1029, 0.9124, 0.7303], ["O", 0.9961, 0.3135, 0.9157], ["O", 0.9324, 0.7487, 0.7563], ["O", 0.1549, 0.1454, 0.9096], ["Sc", 0.6819, 0.9974, 0.9359], ["Ga", 0.4635, 0.572, 0.7232], ["O", 0.668, 0.3242, 0.961], ["Sc", 0.8457, 0.6286, 0.8367], ["O", 0.3198, 0.7945, 0.8661]]}, "structure_after_r2scan": {"lattice_angstrom": [[9.567, 5.524, 0.0], [-9.567, 5.524, 0.0], [0.0, 0.0, 46.434]], "sites_fractional": [["Ga", 0.0006, 0.5044, 0.6027], ["Ga", 0.1641, 0.8385, 0.6059], ["Ga", 0.999, 0.0028, 0.6026], ["Ga", 0.1674, 0.3372, 0.603], ["Ga", 0.3315, 0.6712, 0.6036], ["Ga", 0.3331, 0.1693, 0.6049], ["Ga", 0.4994, 0.5056, 0.6044], ["Ga", 0.6648, 0.8362, 0.6059], ["Ga", 0.4974, 0.0039, 0.606], ["Ga", 0.667, 0.3376, 0.6026], ["Ga", 0.8337, 0.6724, 0.6044], ["Ga", 0.8337, 0.1694, 0.6042], ["N", 0.1662, 0.6736, 0.5906], ["N", 0.331, 0.0017, 0.591], ["N", 0.1675, 0.1699, 0.5902], ["N", 0.3331, 0.5049, 0.5903], ["N", 0.4994, 0.8379, 0.591], ["N", 0.4992, 0.338, 0.5904], ["N", 0.6657, 0.6708, 0.5906], ["N", 0.8308, 0.0017, 0.5907], ["N", 0.666, 0.1681, 0.591], ["N", 0.8337, 0.5058, 0.5899], ["N", 0.0009, 0.8375, 0.59], ["N", 0.9999, 0.3362, 0.5898], ["Ga", 0.1669, 0.6683, 0.5485], ["Ga", 0.333, 0.9998, 0.549], ["Ga", 0.1673, 0.1671, 0.5483], ["Ga", 0.3337, 0.5008, 0.5483], ["Ga", 0.5005, 0.8344, 0.5489], ["Ga", 0.4995, 0.334, 0.5485], ["Ga", 0.6666, 0.6674, 0.5487], ["Ga", 0.8323, 0.9998, 0.5485], ["Ga", 0.6663, 0.1661, 0.5487], ["Ga", 0.8334, 0.5013, 0.5482], ["Ga", 0.0006, 0.8336, 0.5483], ["Ga", 0.9999, 0.3335, 0.5481], ["N", 0.0, 0.5, 0.5345], ["N", 0.1667, 0.8333, 0.5345], ["N", 0.0, 0.0, 0.5345], ["N", 0.1667, 0.3333, 0.5345], ["N", 0.3333, 0.6667, 0.5345], ["N", 0.3333, 0.1667, 0.5345], ["N", 0.5, 0.5, 0.5345], ["N", 0.6667, 0.8333, 0.5345], ["N", 0.5, 0.0, 0.5345], ["N", 0.6667, 0.3333, 0.5345], ["N", 0.8333, 0.6667, 0.5345], ["N", 0.8333, 0.1667, 0.5345], ["Ga", 0.0, 0.5, 0.4924], ["Ga", 0.1667, 0.8333, 0.4924], ["Ga", 0.0, 0.0, 0.4924], ["Ga", 0.1667, 0.3333, 0.4924], ["Ga", 0.3333, 0.6667, 0.4924], ["Ga", 0.3333, 0.1667, 0.4924], ["Ga", 0.5, 0.5, 0.4924], ["Ga", 0.6667, 0.8333, 0.4924], ["Ga", 0.5, 0.0, 0.4924], ["Ga", 0.6667, 0.3333, 0.4924], ["Ga", 0.8333, 0.6667, 0.4924], ["Ga", 0.8333, 0.1667, 0.4924], ["N", 0.1667, 0.6667, 0.4786], ["N", 0.3333, 1.0, 0.4786], ["N", 0.1667, 0.1667, 0.4786], ["N", 0.3333, 0.5, 0.4786], ["N", 0.5, 0.8333, 0.4786], ["N", 0.5, 0.3333, 0.4786], ["N", 0.6667, 0.6667, 0.4786], ["N", 0.8333, 1.0, 0.4786], ["N", 0.6667, 0.1667, 0.4786], ["N", 0.8333, 0.5, 0.4786], ["N", 0.0, 0.8333, 0.4786], ["N", 1.0, 0.3333, 0.4786], ["Ga", 0.1667, 0.6667, 0.4364], ["Ga", 0.3333, 1.0, 0.4364], ["Ga", 0.1667, 0.1667, 0.4364], ["Ga", 0.3333, 0.5, 0.4364], ["Ga", 0.5, 0.8333, 0.4364], ["Ga", 0.5, 0.3333, 0.4364], ["Ga", 0.6667, 0.6667, 0.4364], ["Ga", 0.8333, 1.0, 0.4364], ["Ga", 0.6667, 0.1667, 0.4364], ["Ga", 0.8333, 0.5, 0.4364], ["Ga", 0.0, 0.8333, 0.4364], ["Ga", 1.0, 0.3333, 0.4364], ["N", 0.0, 0.5, 0.4227], ["N", 0.1667, 0.8333, 0.4227], ["N", 0.0, 0.0, 0.4227], ["N", 0.1667, 0.3333, 0.4227], ["N", 0.3333, 0.6667, 0.4227], ["N", 0.3333, 0.1667, 0.4227], ["N", 0.5, 0.5, 0.4227], ["N", 0.6667, 0.8333, 0.4227], ["N", 0.5, 0.0, 0.4227], ["N", 0.6667, 0.3333, 0.4227], ["N", 0.8333, 0.6667, 0.4227], ["N", 0.8333, 0.1667, 0.4227], ["Ga", 0.0, 0.5, 0.3805], ["Ga", 0.1667, 0.8333, 0.3805], ["Ga", 0.0, 0.0, 0.3805], ["Ga", 0.1667, 0.3333, 0.3805], ["Ga", 0.3333, 0.6667, 0.3805], ["Ga", 0.3333, 0.1667, 0.3805], ["Ga", 0.5, 0.5, 0.3805], ["Ga", 0.6667, 0.8333, 0.3805], ["Ga", 0.5, 0.0, 0.3805], ["Ga", 0.6667, 0.3333, 0.3805], ["Ga", 0.8333, 0.6667, 0.3805], ["Ga", 0.8333, 0.1667, 0.3805], ["N", 0.1667, 0.6667, 0.3667], ["N", 0.3333, 1.0, 0.3667], ["N", 0.1667, 0.1667, 0.3667], ["N", 0.3333, 0.5, 0.3667], ["N", 0.5, 0.8333, 0.3667], ["N", 0.5, 0.3333, 0.3667], ["N", 0.6667, 0.6667, 0.3667], ["N", 0.8333, 1.0, 0.3667], ["N", 0.6667, 0.1667, 0.3667], ["N", 0.8333, 0.5, 0.3667], ["N", 0.0, 0.8333, 0.3667], ["N", 1.0, 0.3333, 0.3667], ["H", 0.3333, 1.0, 0.3448], ["H", 0.1667, 0.1667, 0.3448], ["H", 0.3333, 0.5, 0.3448], ["H", 0.5, 0.8333, 0.3448], ["H", 0.6667, 0.6667, 0.3448], ["H", 0.6667, 0.1667, 0.3448], ["H", 0.8333, 0.5, 0.3448], ["H", 0.0, 0.8333, 0.3448], ["H", 1.0, 0.3333, 0.3448], ["Ga", 0.9989, 0.4938, 0.9999], ["Ga", 0.165, 0.8287, 0.0005], ["Ga", 0.001, 0.9952, 0.0005], ["Ga", 0.1663, 0.3294, 0.9991], ["Ga", 0.3323, 0.6601, 0.0001], ["Ga", 0.3314, 0.1609, 0.9993], ["Ga", 0.5002, 0.4966, 0.9999], ["Ga", 0.6657, 0.8281, 0.0002], ["Ga", 0.4987, 0.9951, 0.0004], ["Ga", 0.665, 0.3273, 0.001], ["Ga", 0.8326, 0.6618, 0.0001], ["Ga", 0.8329, 0.1611, 0.0012], ["N", 0.1657, 0.6614, 0.0134], ["N", 0.332, 0.995, 0.014], ["N", 0.1675, 0.1642, 0.0136], ["N", 0.3327, 0.495, 0.0136], ["N", 0.4979, 0.828, 0.0139], ["N", 0.498, 0.3284, 0.0134], ["N", 0.6673, 0.6632, 0.014], ["N", 0.8334, 0.9946, 0.0139], ["N", 0.6657, 0.1612, 0.0142], ["N", 0.8327, 0.4943, 0.0139], ["N", 0.999, 0.8282, 0.014], ["N", 0.9995, 0.3288, 0.014], ["Ga", 0.1666, 0.666, 0.0557], ["Ga", 0.3332, 0.9996, 0.0558], ["Ga", 0.1672, 0.1669, 0.0556], ["Ga", 0.3332, 0.4992, 0.0557], ["Ga", 0.4996, 0.8327, 0.0558], ["Ga", 0.4994, 0.3327, 0.0556], ["Ga", 0.667, 0.6664, 0.0558], ["Ga", 0.8334, 0.9991, 0.0559], ["Ga", 0.6665, 0.1659, 0.0561], ["Ga", 0.8335, 0.4995, 0.0558], ["Ga", 0.9998, 0.8327, 0.0559], ["Ga", 0.0003, 0.3331, 0.0558], ["N", 0.0, 0.5, 0.0697], ["N", 0.1667, 0.8333, 0.0697], ["N", 0.0, 0.0, 0.0697], ["N", 0.1667, 0.3333, 0.0697], ["N", 0.3333, 0.6667, 0.0697], ["N", 0.3333, 0.1667, 0.0697], ["N", 0.5, 0.5, 0.0697], ["N", 0.6667, 0.8333, 0.0697], ["N", 0.5, 0.0, 0.0697], ["N", 0.6667, 0.3333, 0.0697], ["N", 0.8333, 0.6667, 0.0697], ["N", 0.8333, 0.1667, 0.0697], ["Ga", 0.0, 0.5, 0.1119], ["Ga", 0.1667, 0.8333, 0.1119], ["Ga", 0.0, 0.0, 0.1119], ["Ga", 0.1667, 0.3333, 0.1119], ["Ga", 0.3333, 0.6667, 0.1119], ["Ga", 0.3333, 0.1667, 0.1119], ["Ga", 0.5, 0.5, 0.1119], ["Ga", 0.6667, 0.8333, 0.1119], ["Ga", 0.5, 0.0, 0.1119], ["Ga", 0.6667, 0.3333, 0.1119], ["Ga", 0.8333, 0.6667, 0.1119], ["Ga", 0.8333, 0.1667, 0.1119], ["N", 0.1667, 0.6667, 0.1257], ["N", 0.3333, 1.0, 0.1257], ["N", 0.1667, 0.1667, 0.1257], ["N", 0.3333, 0.5, 0.1257], ["N", 0.5, 0.8333, 0.1257], ["N", 0.5, 0.3333, 0.1257], ["N", 0.6667, 0.6667, 0.1257], ["N", 0.8333, 1.0, 0.1257], ["N", 0.6667, 0.1667, 0.1257], ["N", 0.8333, 0.5, 0.1257], ["N", 0.0, 0.8333, 0.1257], ["N", 1.0, 0.3333, 0.1257], ["Ga", 0.1667, 0.6667, 0.1678], ["Ga", 0.3333, 1.0, 0.1678], ["Ga", 0.1667, 0.1667, 0.1678], ["Ga", 0.3333, 0.5, 0.1678], ["Ga", 0.5, 0.8333, 0.1678], ["Ga", 0.5, 0.3333, 0.1678], ["Ga", 0.6667, 0.6667, 0.1678], ["Ga", 0.8333, 1.0, 0.1678], ["Ga", 0.6667, 0.1667, 0.1678], ["Ga", 0.8333, 0.5, 0.1678], ["Ga", 0.0, 0.8333, 0.1678], ["Ga", 1.0, 0.3333, 0.1678], ["N", 0.0, 0.5, 0.1816], ["N", 0.1667, 0.8333, 0.1816], ["N", 0.0, 0.0, 0.1816], ["N", 0.1667, 0.3333, 0.1816], ["N", 0.3333, 0.6667, 0.1816], ["N", 0.3333, 0.1667, 0.1816], ["N", 0.5, 0.5, 0.1816], ["N", 0.6667, 0.8333, 0.1816], ["N", 0.5, 0.0, 0.1816], ["N", 0.6667, 0.3333, 0.1816], ["N", 0.8333, 0.6667, 0.1816], ["N", 0.8333, 0.1667, 0.1816], ["Ga", 0.0, 0.5, 0.2237], ["Ga", 0.1667, 0.8333, 0.2237], ["Ga", 0.0, 0.0, 0.2237], ["Ga", 0.1667, 0.3333, 0.2237], ["Ga", 0.3333, 0.6667, 0.2237], ["Ga", 0.3333, 0.1667, 0.2237], ["Ga", 0.5, 0.5, 0.2237], ["Ga", 0.6667, 0.8333, 0.2237], ["Ga", 0.5, 0.0, 0.2237], ["Ga", 0.6667, 0.3333, 0.2237], ["Ga", 0.8333, 0.6667, 0.2237], ["Ga", 0.8333, 0.1667, 0.2237], ["N", 0.1667, 0.6667, 0.2375], ["N", 0.3333, 1.0, 0.2375], ["N", 0.1667, 0.1667, 0.2375], ["N", 0.3333, 0.5, 0.2375], ["N", 0.5, 0.8333, 0.2375], ["N", 0.5, 0.3333, 0.2375], ["N", 0.6667, 0.6667, 0.2375], ["N", 0.8333, 1.0, 0.2375], ["N", 0.6667, 0.1667, 0.2375], ["N", 0.8333, 0.5, 0.2375], ["N", 0.0, 0.8333, 0.2375], ["N", 1.0, 0.3333, 0.2375], ["H", 0.3333, 1.0, 0.2595], ["H", 0.1667, 0.1667, 0.2595], ["H", 0.3333, 0.5, 0.2595], ["H", 0.5, 0.8333, 0.2595], ["H", 0.6667, 0.6667, 0.2595], ["H", 0.6667, 0.1667, 0.2595], ["H", 0.8333, 0.5, 0.2595], ["H", 0.0, 0.8333, 0.2595], ["H", 1.0, 0.3333, 0.2595], ["Sc", 0.5175, 0.3476, 0.6631], ["O", 0.103, 0.6451, 0.7697], ["O", 0.8179, 0.7898, 0.8551], ["O", 0.8592, 0.4787, 0.8069], ["Sc", 0.4739, 0.8279, 0.6664], ["O", 0.2206, 0.8957, 0.7494], ["O", 0.7958, 0.8654, 0.8014], ["O", 0.8292, 0.1513, 0.9609], ["O", 0.0107, 0.8133, 0.9088], ["O", 0.9953, 0.7762, 0.8108], ["Sc", 0.8302, 0.318, 0.9368], ["Ga", 0.9992, 0.868, 0.6636], ["O", 0.6509, 0.511, 0.6918], ["O", 0.5038, 0.8364, 0.9144], ["Sc", 0.3273, 0.8166, 0.938], ["O", 0.8319, 0.997, 0.9105], ["Ga", 0.0091, 0.1741, 0.6583], ["O", 0.4943, 0.5086, 0.6447], ["Sc", 0.3024, 0.4975, 0.6686], ["O", 0.4982, 0.9915, 0.9603], ["O", 0.1453, 0.8398, 0.647], ["O", 0.1069, 0.4112, 0.8647], ["O", 0.4816, 0.5925, 0.8523], ["Ga", 0.1848, 0.1965, 0.7091], ["O", 0.4732, 0.2594, 0.8159], ["Sc", 0.4862, 0.4609, 0.8856], ["O", 0.0319, 0.1962, 0.6961], ["O", 0.1987, 0.9936, 0.8587], ["O", 0.8327, 0.3032, 0.8576], ["O", 0.3299, 0.1347, 0.9599], ["Sc", 0.6936, 0.6894, 0.774], ["O", 0.5613, 0.5619, 0.7436], ["Sc", 0.4875, 0.9478, 0.8803], ["O", 0.342, 0.3837, 0.7044], ["Sc", 0.4896, 0.156, 0.9352], ["Sc", 0.5494, 0.3725, 0.7274], ["O", 0.1568, 0.1201, 0.7452], ["O", 0.0626, 0.7227, 0.7066], ["O", 0.6519, 0.64, 0.9105], ["Sc", 0.3155, 0.5633, 0.7877], ["O", 0.9995, 0.014, 0.6426], ["O", 0.6423, 0.8263, 0.6454], ["O", 0.3331, 0.6311, 0.747], ["Sc", 0.8325, 0.8208, 0.898], ["O", 0.3374, 0.3084, 0.8604], ["O", 0.1677, 0.3336, 0.643], ["Sc", 0.9464, 0.2278, 0.8739], ["O", 0.5314, 0.3276, 0.9098], ["O", 0.7473, 0.4501, 0.7504], ["O", 0.3124, 0.3767, 0.7918], ["Sc", 0.8442, 0.5968, 0.7125], ["O", 0.9965, 0.6264, 0.8579], ["Ga", 0.5631, 0.0433, 0.8219], ["O", 0.3284, 0.6486, 0.9594], ["O", 0.4937, 0.6722, 0.6903], ["Sc", 0.1636, 0.9897, 0.9356], ["O", 0.8352, 0.6405, 0.9608], ["Sc", 0.6425, 0.3237, 0.788], ["Sc", 0.8352, 0.3478, 0.6627], ["Sc", 0.6773, 0.6868, 0.6695], ["O", 0.1929, 0.0551, 0.8023], ["O", 0.8221, 0.4712, 0.9147], ["O", 0.1603, 0.0183, 0.6919], ["O", 0.151, 0.3277, 0.9596], ["Sc", 0.1704, 0.4803, 0.9315], ["O", 0.5158, 0.1188, 0.8569], ["Sc", 0.1483, 0.7938, 0.8781], ["O", 0.9962, 0.5057, 0.6421], ["O", 0.0129, 0.1047, 0.8525], ["O", 0.8403, 0.7098, 0.643], ["O", 0.6736, 0.3434, 0.6423], ["Sc", 0.6378, 0.7807, 0.8312], ["O", 0.8736, 0.7974, 0.6951], ["Sc", 0.0054, 0.1496, 0.9376], ["Sc", 0.9773, 0.9422, 0.8224], ["Sc", 0.9878, 0.6443, 0.9353], ["O", 0.1603, 0.819, 0.9601], ["O", 0.2133, 0.5752, 0.8218], ["O", 0.3557, 0.1755, 0.6439], ["Sc", 0.5048, 0.6596, 0.9363], ["O", 0.6574, 0.1517, 0.9118], ["O", 0.3417, 0.8524, 0.6935], ["Ga", 0.9153, 0.5862, 0.7731], ["O", 0.5178, 0.5116, 0.9606], ["Ga", 0.3445, 0.0881, 0.8312], ["O", 0.6494, 0.4638, 0.8594], ["O", 0.4784, 0.9909, 0.6455], ["Ga", 0.2834, 0.2038, 0.7755], ["O", 0.46, 0.2588, 0.761], ["O", 0.9969, 0.4843, 0.9594], ["O", 0.2003, 0.5609, 0.6945], ["Sc", 0.6675, 0.4909, 0.9382], ["O", 0.3703, 0.9494, 0.8124], ["Sc", 0.1851, 0.8467, 0.7905], ["O", 0.8742, 0.4512, 0.6965], ["O", 0.6034, 0.9319, 0.8457], ["Ga", 0.179, 0.1473, 0.8711], ["Sc", 0.2958, 0.5854, 0.8627], ["O", 0.6496, 0.8258, 0.9608], ["O", 0.1606, 0.6599, 0.9147], ["Sc", 0.2241, 0.7238, 0.7297], ["Sc", 0.4667, 0.432, 0.8228], ["O", 0.6673, 0.1672, 0.7959], ["Sc", 0.3457, 0.0301, 0.6744], ["O", 0.5176, 0.6807, 0.7967], ["O", 0.3342, 0.9729, 0.9121], ["O", 0.3158, 0.6666, 0.6439], ["Sc", 0.6695, 0.308, 0.8772], ["O", 0.3471, 0.5253, 0.9066], ["O", 0.0195, 0.002, 0.961], ["O", 0.6657, 0.5504, 0.8043], ["O", 0.8578, 0.1861, 0.6443], ["O", 0.4762, 0.2151, 0.6961], ["Sc", 0.1256, 0.653, 0.6705], ["Sc", 0.0056, 0.4765, 0.8361], ["Sc", 0.0658, 0.8988, 0.7286], ["O", 0.9866, 0.3042, 0.9152], ["O", 0.8905, 0.7253, 0.753], ["O", 0.139, 0.1276, 0.9099], ["Sc", 0.6728, 0.9874, 0.9365], ["Ga", 0.4239, 0.5695, 0.7237], ["O", 0.6589, 0.3151, 0.9607], ["Sc", 0.8245, 0.6135, 0.8361], ["O", 0.3164, 0.7801, 0.8675]]}, "definitions": "The barrier for holes is the channel's valence edge less the insulator's, and that for electrons is the insulator's conduction edge less the channel's. By our own rule, the glass's valence edge passes over one filled level for every 20 anions, which in oxides usually puts it 0.2 to 0.7 eV under the highest, and with nitrogen can put it further. Its conduction edge passes over up to as many empty levels that are spread over fewer than ten atoms.", "run_times": ["r²SCAN and HSE06 on the channel's crystal (4 atoms): 11 s on 16 vCPUs (Intel Xeon).", "melt, quench and vibrations of the glass with PET-MAD, 6 runs (110 atoms): 1,062 to 2,281 s each on 4 vCPUs (AMD EPYC, Intel Xeon).", "r²SCAN relaxation of the glass in the DFT code, 6 runs (110 atoms): 134 to 514 s each on 16 vCPUs (AMD EPYC, Intel Xeon).", "levels of the glass in the DFT code, once with HSE06 and twice with dielectric-dependent PBE0, 6 runs (110 atoms): 284 to 524 s each on 16 vCPUs (AMD EPYC, Intel Xeon).", "melt and quench of the insulator on the channel with PET-MAD, 10 runs (292 atoms): 1,107 to 1,439 s each on 16 vCPUs (AMD EPYC).", "r²SCAN relaxation of the stack in the DFT code, 10 runs (382 atoms): 378 to 1,199 s each on 16 vCPUs (Intel Xeon)."]}